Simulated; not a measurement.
{"formula": "CaGe2O5", "space_group": "Pbam", "property": "point defect", "of": {"defect": "F on O's site", "site": ["O", "4f", 0, 0.5, 0.2918]}, "method": {"name": "r²SCAN supercell at one k-point, searched from several starting structures in PBEsol, corrected for its size, and set against HSE06's band edges", "program": "VASP 6.6.1, with our DFT code for the band edges and the permittivity, and pydefect 0.10.1 for the correction", "known_error": "Twenty donors' levels were 0.15 eV from measured ones on average, but the seven deeper than 0.1 eV were 0.4 off and the worst 1.4; formation energies were 0.5 eV off for Schottky and Frenkel pairs, nearly all in halides, and a like calculation of neutral oxygen vacancies was 0.8 eV off."}, "notes": ["The remaining notes are on the crystal's structure and ground state.", "The measured crystal that matches it was made under high pressure, and may be only metastable at normal pressure.", "The gap in r²SCAN is typically 20 to 30% too narrow, by our tests."], "caution": "Some of these results are doubtful; see the notes after them.", "structure": {"cell": {"a": 7.314, "b": 8.294, "c": 5.722}, "sites": [["Ca", "4g", 0.1352, 0.3337, 0], ["Ge", "4e", 0, 0, 0.2466], ["Ge", "4h", 0.1086, 0.6458, 0.5], ["O", "4f", 0, 0.5, 0.2918], ["O", "4g", 0.1573, 0.0552, 0], ["O", "4h", 0.1567, 0.0719, 0.5], ["O", "8i", 0.1057, 0.7926, 0.2602]], "relaxed_in": "r²SCAN", "starting_structure": "a measured one from the Crystallography Open Database"}, "values": {"host_band_gap_eV": 4.88, "stable_charges": [1, 0], "further_charges_may_be_stable": true, "transition_levels": [{"charges": "+1/0", "above_valence_band_eV": null, "below_conduction_band_eV": null}], "formation_energy_with_fermi_level_at_valence_band_top_eV": {"+1": -2.53, "0": null, "-1": 7.24}, "formation_energy_with_fermi_level_in_mid_gap_eV": -0.09, "growth_for_these_energies": {"favours_the_defect": "most", "chemical_potentials_from_elements_at_0_K_eV": {"F": -4.04, "O": -2.73}, "in_equilibrium_with": ["elemental Ge", "solid CaF₂ from the Materials Project", "solid GeO₂ from the Materials Project"]}, "unpaired_electrons": {"+1": 0, "0": 1}}, "ground_state": {"method": "r²SCAN", "program": "our DFT code", "energy_above_hull_meV_per_atom": 0, "magnetic_order": "none"}, "notes_on_the_results": {"notes": ["Charges from +1 to −1 were calculated, in a supercell of 128 atoms whose images lie 11.4 Å apart. There, at one mean-value k-point, away from Γ, VASP relaxed ten defect structures with PBEsol, and then, with r²SCAN, the best at each charge that the defect held. A relaxation stops, often at its first step in the second functional, once it is predicted to gain under 4 meV more in the first or 8 meV in the second, and that gain is counted. One that runs out of steps may have up to 50 meV left. The size correction (after Kumagai and Oba) uses a static permittivity of 9.2 to 10.8 by axis. Of three sites it is on the one that is lowest at a charge of +1, by 0.12 and 0.77 eV in PBEsol. Its other charges were started only there, and on another site its levels may differ. Of the four sites that O has, only three were calculated.", "Aligned by the mean electrostatic potential, HSE06's valence-band top lies 0.79 eV below r²SCAN's, and its conduction-band bottom 0.33 eV above r²SCAN's, whose gap is 3.76 eV with the supercell's settings. Unless it is said below, a deep level stays put while those edges move, so its depth changes by that edge's shift.", "It isn't known whether the defect can turn negative.", "At a charge of +1, it has 2 Ge at 2.12 Å, 2 Ca at 2.33 Å and 3 O at 2.37 to 2.49 Å, where O had 2 Ge at 1.87 Å, 2 Ca at 2.38 Å and 3 O at 2.38 to 2.55 Å. At a charge of 0 the defect has the localised electron. 39% of its orbital is on one Ge, with 40% in all on three O nearby. The Ge's 4 bonds to O, of 1.79 to 1.84 Å, lengthen by between 0.05 and 0.16 Å, and its bond to F, of 2.12 Å, lengthens by 0.18 Å.", "At a charge of −1 it or the atoms near it can rearrange, but the best such structure that was found misses being stable by 0.57 eV where it comes nearest: it has 2 Ge at 2.07 to 2.38 Å, 2 Ca at 2.19 to 2.32 Å and 1 O at 2.36 Å, where O had 2 Ge at 1.87 Å, 2 Ca at 2.38 Å and 1 O at 2.55 Å, and lies 0.4 Å off the site.", "The following capture's numbers are only for information, and aren't settled, since the energy of one of its two charges isn't. At a charge of 0 the defect can capture a hole from the valence-band top, which frees 4.33 eV. The atoms then move, by 2.6 amu^½ Å in mass-weighted distance, and give 1.67 eV to phonons, so the emission peaks at 2.66 eV. Of that relaxation, 0.30 eV is the correction for the cell's size, mostly for the ions' polarisation beyond it. The motion and its forces are only those within the cell. By the forces that set off that motion, the phonons' mean energy is 66 meV, and so the Huang–Rhys factor is 25. That makes the band 0.78 eV wide at half its height in the cold, and 0.85 eV at 300 K. The two states' parabolas cross 1.1 eV up, which is the classical barrier to capture without light. Any error in HSE06's gap passes into these energies.", "At a charge of −1 the extra electrons spread widely from each of the search's usual starting structures that settled in PBEsol, whose conduction band lies too low. So three distorted starting structures were relaxed again at a k-point where that band lies 0.62 eV higher. The lowest structure that kept those electrons localised was relaxed in r²SCAN at the usual k-point, and kept them there too.", "At a charge of 0 the electron is loosely trapped. In our tests such ones came out up to 1.1 eV deeper than in HSE06, so that charge's energy and levels aren't settled.", "These numbers aren't settled, and are only for information. With the Fermi level at the valence-band top, the formation energy came out at 1.80 eV at a charge of 0. A localised carrier's energy is from an orbital of the distorted cell without it, and moves with its band edge from r²SCAN to HSE06. Counted from the valence-band top, the runs put the level (+1/0) at 4.33 eV.", "F₂ and O₂ are taken as no richer than at 1000 K and 1 bar, and all else is at 0 K. With the Fermi level less than 2.53 eV above the valence-band top its energy is below zero, so it would form until it had pushed the Fermi level back.", "Only the nearest neighbours are listed, so longer bonds may be left out. HSE06 often makes so wide a gap too narrow, by a few tenths of an eV or, in the widest, by over 2 eV, so levels may lie further from one edge or both than is given, and one just inside the true gap may be missed. The edges' error also passes into the formation energies of charged states, and of those with a shallow or localised carrier."]}, "run_times": {"this_property": ["Our DFT code, r²SCAN single point (32 atoms, 24 k-points): 15 s on 4 vCPUs (AMD EPYC).", "Our DFT code, HSE06 single point with band energies (32 atoms, 16 k-points, bands at 1 k-point): 75 s on 16 vCPUs (AMD EPYC).", "Our DFT code, r²SCAN single point with band energies (32 atoms, 60 k-points, bands at 4 k-points): 20 s on 4 vCPUs (AMD EPYC).", "Our DFT code, r²SCAN DFPT Γ-point phonons, permittivity and Born charges with their ground state (32 atoms, 24 k-points, further k-points of its own for the field's response): 90 s on 16 vCPUs (AMD EPYC).", "pydefect, finite-size charge corrections, 13 runs: 2 to 3 s each on 4 vCPUs, summing to 31 s.", "Its runs, timed or not, include those on the perfect crystal, and any on an element, but not those behind its hull of competing phases."]}}